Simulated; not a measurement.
{"title": "First ligand exchange, on GaN(10-10), with one NH₂ on each top Ga and one H on each top N: AlMe₃ monomer binds at N–H and loses Me as CH₄", "sort": "first ligand exchange", "process": "Steps of this sort occur in a precursor's half-cycle of atomic layer deposition. These molecules and this surface are one of many combinations that were calculated for comparison, and need not be a working process.", "equation": "N–H* + AlMe₃ → N–AlMe₂* + CH₄", "notation": "A star marks what is bound to the surface. Me is methyl. AlMe₃ arrives as a monomer. Such compounds can form dimers or chains, and the energies leave out what it takes to part those.", "surface": "GaN(10-10), with one NH₂ on each top Ga and one H on each top N", "molecules": ["AlMe₃, trimethylaluminium (TMA)", "CH₄, methane"], "series": [{"series": "on several surfaces: AlMe₃ monomer binds at X–H and loses Me as CH₄", "what_changes": "the surface", "here": "GaN(10-10), with one NH₂ on each top Ga and one H on each top N"}, {"series": "on GaN(10-10), with one NH₂ on each top Ga and one H on each top N: MMe₃ binds at N–H and loses Me as CH₄", "what_changes": "the central atom M", "here": "Al (monomer)"}], "method": {"slab": "The slab was cut from the bulk crystal, with 4 bilayers and the same ending on its back. That and the lowest 2 bilayers are held. The best arrangements from annealing with the learned potential PET-MAD-S were at most 0.01 eV lower in DFT. The cell has r²SCAN+rVV10's own lattice constants. For this record DFT relaxed all but the 72 held atoms of the slab's 144 (Ga₄₈N₆₀H₃₆), in a periodic cell of 10.85 by 10.35 Å at 118° (0.99 nm²) that is 30 Å high. Any DFT that went into making the slab beforehand, as for its lattice constants, was done in our DFT code, another plane-wave PAW code.", "dft": "Plane-wave PAW DFT in VASP 6.6.1, with a cutoff of 500 eV, the Γ point alone, Gaussian smearing of 0.01 eV and a dipole correction. Each gas is one molecule in a box, at the same cutoff. The PAW datasets are VASP's Al, C_GW_new, Ga_d, H_GW and N_GW_new, whose projectors are applied in real space on slabs. Structures were converged on r²SCAN+rVV10's own forces, to 0.03 eV/Å unless a doubt says otherwise, by our optimiser, in which a learned potential only chooses the next point. Each energy is then a single point from a fresh start, with its total moment held at a whole number. Where a closed shell on a slab had orbitals that polarise easily, or a narrow gap, a start with opposed moments was tried too, and a triplet if that won, if the gap was narrow or, in r²SCAN+rVV10, if one atom had filled and empty levels close together. A molecule with a small gap was tried at other total moments. Other methods began from r²SCAN+rVV10's moments, and on a slab kept an open shell's total. The lowest state is given, and that search can miss a lower one. The values in HSE06-D3(BJ), rev-vdW-DF2 and RPBE are such single points on r²SCAN+rVV10's structures, and not those methods' own minima or saddles. RPBE has no dispersion term, so can put a state that dispersion binds, as it does a large adsorbed molecule, far too high. Short launches in RPBE start each run, seed its spins, and print the charges of r²SCAN+rVV10's orbitals, which they then hold still. Their energies and forces, of which VASP can warn, aren't used.", "search": "Paths were searched with the potential PET-MAD (PET-MAD-S 1.6, learned from r²SCAN without spin), with D3(BJ) added. From 28 choices of reacting atoms it relaxed 206 poses with the bonds half made, tried to climb from 32 of them to saddles, and drove the bonds from 20 other starts, and found 31 paths, repeats included. The choices were of these sorts: at an NH₂ bonded to one Ga, with that group's own hydrogen; at an NH bonded to three Ga, with that group's own hydrogen; at an NH₂ bonded to one Ga, with the proton of a neighbour, an NH₂ bonded to one Ga; at an NH bonded to three Ga, with the proton of a neighbour, an NH₂ bonded to one Ga; at an NH₂ bonded to one Ga, with the proton of a neighbour, an NH bonded to three Ga; at an NH bonded to three Ga, with that group's own hydrogen, from a start that also touches an NH₂ bonded to one Ga; at an NH₂ bonded to one Ga, with that group's own hydrogen, from a start that also touches an NH bonded to three Ga; at an NH₂ bonded to one Ga, with that group's own hydrogen, from a start that also touches an NH₂ bonded to one Ga; and 1 more. A second learned potential made 171 further searches for saddles and relaxed 200 poses of the adsorbed gas. The path that is given began as the second potential's proposal. 8 of the lowest paths were then tried in DFT. The record gives one that runs downhill from the gas if there is one, and otherwise the lowest, preferring those without side reactions. Each saddle has a negative curvature in DFT, and was followed down on both sides. A lower path, or another reaction altogether, may exist. Any barrier between the gas and the path's start wasn't searched for in DFT.", "zero_point_terms": "They are harmonic, from the vibrations of 15 atoms at and around the reacting bonds, with all the others held. Each is for r²SCAN+rVV10's own states, and needn't suit a method whose value is between others. None is given for a value whose free molecule isn't wholly among those atoms. DFT's are from central differences of 0.03 Å, which soften the turning of an X–H, so that a free H₂'s or HF's reads up to about 200i cm⁻¹. "}, "known_errors": ["This sort of step missed our check against measurements. Against 4 measured apparent activation energies, of silanes with silica's OH and of water with Al–CH₃, with zero-point terms added, r²SCAN+rVV10 was off by 0.27 eV on average (31% of their mean size), and too low in 2. On the same structures the error was 0.26 eV (30%) in HSE06-D3(BJ), 0.28 eV (33%) in rev-vdW-DF2, 0.48 eV (56%) in RPBE. Of 5 differences over 0.3 eV between those cases, r²SCAN+rVV10 had the right sign in 3, and was off by 0.45 eV (55%) on average. One reference was measured in supercritical CO₂, and one is our slope through two measured rates. No barrier of a metal precursor, or on a nitride, was checked. As a rough test of energies, one molecule's ligand exchanges in r²SCAN+rVV10 released this share of a whole cycle's measured heat, which includes the film's condensation: 72% for Al₂O₃. These checks, and any counts of repeated searches, are from calculations in our DFT code, another code. On our DFT code's structures for 81 cases, VASP's barriers and energies differed from that code's by a mean 0.016 eV in r²SCAN+rVV10 (1.4% of their mean size), by 0.009 eV or less in HSE06-D3(BJ) and RPBE (under 1%), and by 0.031 eV in rev-vdW-DF2 (3%). In the 38 quickest of 64 cases that were repeated whole, r²SCAN+rVV10's values differed by a median 0.013 eV (1%). But three of those searches ended with another path or site, and had values up to fourfold, or 1.5 eV, apart.", "In 97 random steps of this kind, searched with one potential, a second search with twice the tries found a path more than 0.1 eV lower, or one with no barrier, in 16, where barriers averaged 0.9 eV. Three slower ones hadn't ended, and neither search can find a mechanism that wasn't among its routes.", "In our DFT code, a finer k-mesh moved barriers and reaction energies by under 0.01 eV on average (under 1%), and by 0.17 eV at most.", "Energies are electronic ones, extrapolated to no smearing, with no zero-point, thermal or entropy terms and no spin–orbit coupling. They hold for this slab and coverage, and the slab's size wasn't varied for this case."], "reacting_bonds": {"site_and_mechanism": "at an NH₂ bonded to one Ga, with the proton of a neighbour, an NH₂ bonded to one Ga", "bonds_to_form": ["H104–C146", "Al145–N109"], "bonds_to_break": ["N103–H104", "Al145–C146"], "pairs_that_the_search_drew_together": ["H111–N103"], "bonds_free_to_break_or_stay": ["N109–H111"]}, "outcome": "Two saddles were found on the path.", "values": [{"quantity": "barrier", "definition": "The energy of saddle 2 less that of the path's start. It's the path's largest rise from a minimum to a later saddle.", "eV": {"r²SCAN+rVV10": 1.16, "HSE06-D3(BJ)": 1.22, "rev-vdW-DF2": 1.1, "RPBE": 1.07}, "agreement": "The slab's 3 methods with dispersion span 0.12 eV, or 10% of r²SCAN+rVV10's value.", "zero_point_term_to_add_eV": {"r²SCAN+rVV10": -0.13}}, {"quantity": "saddle's energy from the gas", "definition": "The energy of saddle 2 less that of the reactants apart. It's negative where the saddle lies below the gas's level.", "eV": {"r²SCAN+rVV10": -0.45, "HSE06-D3(BJ)": -0.4, "rev-vdW-DF2": -0.25, "RPBE": 0.82}, "agreement": "The slab's 3 methods with dispersion agree on the sign, and span 0.20 eV, or 44% of r²SCAN+rVV10's value. RPBE, without dispersion, has the opposite sign to r²SCAN+rVV10."}, {"quantity": "reverse barrier", "definition": "The energy of saddle 2 less that of the path's end. It's the largest such rise on the way back from the path's end.", "eV": {"r²SCAN+rVV10": 1.86, "HSE06-D3(BJ)": 1.92, "rev-vdW-DF2": 1.82, "RPBE": 1.96}, "agreement": "The slab's 3 methods with dispersion span 0.10 eV, or 5% of r²SCAN+rVV10's value.", "zero_point_term_to_add_eV": {"r²SCAN+rVV10": -0.06}}, {"quantity": "adsorption energy", "definition": "The energy of the path's start less that of the reactants apart. It's negative where the gas binds, before it reacts. Only places near the reacting sites were searched.", "eV": {"r²SCAN+rVV10": -1.6, "HSE06-D3(BJ)": -1.63, "rev-vdW-DF2": -1.35, "RPBE": -0.25}, "agreement": "The slab's 3 methods with dispersion agree on the sign, and span 0.28 eV, or 17% of r²SCAN+rVV10's value. RPBE, without dispersion, has the same sign as r²SCAN+rVV10."}, {"quantity": "reaction energy", "definition": "The energy of the products apart less that of the reactants apart. It's negative where the step releases energy. The surface after was relaxed from this path's end, and may not be in its lowest form.", "eV": {"r²SCAN+rVV10": -2.13, "HSE06-D3(BJ)": -2.14, "rev-vdW-DF2": -1.92, "RPBE": -1.33}, "agreement": "The slab's 3 methods with dispersion agree on the sign, and span 0.22 eV, or 10% of r²SCAN+rVV10's value. RPBE, without dispersion, has the same sign as r²SCAN+rVV10."}, {"quantity": "reaction energy to the lowest product found", "definition": "The same equation's energy, to the lowest product of a separate search over sites and conformers, which a learned potential proposed and DFT relaxed. No path to that product was calculated. This case's series take this value. Its route or site, before it relaxed: at an NH₂ bonded to one Ga, with the proton of a neighbour, an NH bonded to three Ga. In it N96 is bonded to Al145, Ga74, Ga77 and Ga90; N109 is bonded to H110, H111, Ga89 and Al145; Al145 is bonded to N96, N109, C146 and C154.", "eV": {"r²SCAN+rVV10": -2.6, "HSE06-D3(BJ)": -2.63, "rev-vdW-DF2": -2.35, "RPBE": -1.36}, "agreement": "The slab's 3 methods with dispersion agree on the sign, and span 0.28 eV, or 11% of r²SCAN+rVV10's value. RPBE, without dispersion, has the same sign as r²SCAN+rVV10."}, {"quantity": "reaction energy before anything leaves", "definition": "The energy of the path's end less that of the reactants apart.", "eV": {"r²SCAN+rVV10": -2.31, "HSE06-D3(BJ)": -2.32, "rev-vdW-DF2": -2.06, "RPBE": -1.14}, "agreement": "The slab's 3 methods with dispersion agree on the sign, and span 0.26 eV, or 11% of r²SCAN+rVV10's value. RPBE, without dispersion, has the same sign as r²SCAN+rVV10."}, {"quantity": "desorption energy of what leaves", "definition": "The energy of the products apart less that of the path's end. It includes the surface's relaxation afterwards, and no barrier to it was searched for.", "eV": {"r²SCAN+rVV10": 0.18, "HSE06-D3(BJ)": 0.18, "rev-vdW-DF2": 0.14, "RPBE": -0.19}, "agreement": "The slab's 3 methods with dispersion agree on the sign, and span 0.04 eV, or 22% of r²SCAN+rVV10's value. RPBE, without dispersion, has the opposite sign to r²SCAN+rVV10.", "zero_point_term_to_add_eV": {"r²SCAN+rVV10": -0.03}}], "rate_constants": {"about": "log₁₀ of rates in s⁻¹ over one saddle at one site, by harmonic transition-state theory. Each takes its method's energies, and r²SCAN+rVV10's quantum vibrations of the atoms that the zero-point terms cover, with those under 50 cm⁻¹ raised to that. The spread is that of the methods with dispersion. It isn't the whole error, since tunnelling, other paths, anharmonic motion and the other atoms' entropy are left out. None is given where a barrier is too low for the theory, or from a molecule that the method binds by under 3kT. They haven't been checked against measurements, and aren't rates of growth or etching.", "tables": [{"of": "From the path's start over saddle 2. The molecule can desorb instead, so this doesn't rank gases by how readily they react.", "rates": [{"celsius": 100, "log10_per_second": {"r²SCAN+rVV10": -1.4, "HSE06-D3(BJ)": -2.3, "rev-vdW-DF2": -0.7, "RPBE": -0.2}, "spread_in_decades": 1.6}, {"celsius": 200, "log10_per_second": {"r²SCAN+rVV10": 1.5, "HSE06-D3(BJ)": 0.8, "rev-vdW-DF2": 2.1, "RPBE": 2.5}, "spread_in_decades": 1.3}, {"celsius": 300, "log10_per_second": {"r²SCAN+rVV10": 3.5, "HSE06-D3(BJ)": 2.9, "rev-vdW-DF2": 3.9, "RPBE": 4.3}, "spread_in_decades": 1.0}, {"celsius": 400, "log10_per_second": {"r²SCAN+rVV10": 4.8, "HSE06-D3(BJ)": 4.3, "rev-vdW-DF2": 5.2, "RPBE": 5.5}, "spread_in_decades": 0.9}]}, {"of": "Backwards from the path's end over saddle 2. The molecule can desorb instead, so this doesn't rank gases by how readily they react.", "rates": [{"celsius": 100, "log10_per_second": {"r²SCAN+rVV10": -13.9, "HSE06-D3(BJ)": -14.6, "rev-vdW-DF2": -13.2, "RPBE": null}, "spread_in_decades": 1.4}, {"celsius": 200, "log10_per_second": {"r²SCAN+rVV10": -8.9, "HSE06-D3(BJ)": -9.5, "rev-vdW-DF2": null, "RPBE": null}}, {"celsius": 300, "log10_per_second": {"r²SCAN+rVV10": -5.6, "HSE06-D3(BJ)": -6.1, "rev-vdW-DF2": null, "RPBE": null}}]}]}, "notes": ["HSE06-D3(BJ)'s exact exchange is on VASP's coarser grid (PRECFOCK = Fast). "], "states": {"about": "All of these are r²SCAN+rVV10's, unless a key names another method. An atom's number is its place in the cell, and a bonded neighbour is any atom within about 1.3 times the sum of the covalent radii, which at a saddle can be a mere contact. Energies count from the surface before the step, with any arriving gas far away. An imaginary wavenumber is from DFT's curvature along a direction that the optimiser's model gave, so its size is roughly a lower limit. Stiff vibrations are the harmonic ones above 1300 cm⁻¹, of the atoms around the reacting bonds alone. A slab's gap and edges are those of the whole thin slab at its k-points, surface states and underside included, so they aren't the material's own. Where a molecule has no bound empty level, its LUMO is a state of its box. The dipole is the whole cell's, and is positive where its positive end is on top. Bader's charges are from VASP's smooth valence density, in basins that critic2 found, and in tests lay up to 0.23 e from those of our DFT code (about 6% of Si's, and 10% of H's). ", "in_order": [{"state": "the surface before the step", "is": "a minimum", "lengths_Å": {"N103–H104": 1.02, "H111–N103": 2.25, "N109–H111": 1.02}, "stiff_vibrations_per_cm": [1561, 1585, 3397, 3405, 3512, 3514], "bonded_neighbours_Å": {"N103": "H104 1.02, H105 1.02, Ga87 1.89", "H104": "N103 1.02", "N109": "H110 1.02, H111 1.02, Ga89 1.89", "H111": "N109 1.02"}, "bader_charges_e": {"N103": -1.41, "H104": 0.4, "N109": -1.42, "H111": 0.44}, "gap_eV": {"r²SCAN+rVV10": 2.56, "HSE06-D3(BJ)": 3.57}, "band_edges_from_the_vacuum_eV": {"r²SCAN+rVV10": {"highest_filled": -5.08, "lowest_empty": -2.52}, "HSE06-D3(BJ)": {"highest_filled": -5.72, "lowest_empty": -2.15}}, "dipole_e_Å": 0.31}, {"state": "the arriving gas", "is": "a molecule of AlC₃H₉", "lengths_Å": {"Al145–C146": 1.95}, "stiff_vibrations_per_cm": [1435, 1441, 3001, 3068, 3096], "bonded_neighbours_Å": {"Al145": "C150 1.95, C146 1.95, C154 1.95", "C146": "H149 1.09, H148 1.10, H147 1.10, Al145 1.95"}, "bader_charges_e": {"Al145": 2.25, "C146": -0.64}, "homo_lumo_gap_eV": {"r²SCAN+rVV10": 5.73, "HSE06-D3(BJ)": 6.39}}, {"state": "the path's start", "is": "a minimum", "energy_eV": -1.6, "lengths_Å": {"H104–C146": 2.41, "Al145–N109": 2.02, "N103–H104": 1.02, "Al145–C146": 1.99, "H111–N103": 2.36, "N109–H111": 1.03}, "bonded_neighbours_Å": {"N103": "H104 1.02, H105 1.03, Ga87 1.88", "H104": "N103 1.02", "N109": "H111 1.03, H110 1.03, Ga89 1.95, Al145 2.02", "H111": "N109 1.03", "Al145": "C150 1.97, C146 1.99, C154 2.00, N109 2.02", "C146": "H147 1.10, H148 1.10, H149 1.10, Al145 1.99"}, "bader_charges_e": {"N103": -1.43, "H104": 0.42, "N109": -1.54, "H111": 0.45, "Al145": 2.31, "C146": -0.6, "sum over the atoms from the gas": 0.0}, "gap_eV": {"r²SCAN+rVV10": 2.58, "HSE06-D3(BJ)": 3.56}, "dipole_e_Å": -0.25}, {"state": "saddle 1", "is": "a saddle", "energy_eV": -0.95, "lengths_Å": {"H104–C146": 2.4, "Al145–N109": 1.95, "N103–H104": 1.02, "Al145–C146": 2.0, "H111–N103": 1.21, "N109–H111": 1.45}, "angles_deg": {"N103–H104–C146": 133, "Al145–C146–H104": 97, "C146–Al145–N109": 106, "H111–N109–Al145": 102}, "imaginary_wavenumber_per_cm": 733, "bonded_neighbours_Å": {"N103": "H105 1.02, H104 1.02, H111 1.21, Ga87 1.95", "H104": "N103 1.02", "N109": "H110 1.02, Ga89 1.88, Al145 1.95", "H111": "N103 1.21", "Al145": "N109 1.95, C150 1.98, C146 2.00, C154 2.02", "C146": "H149 1.10, H147 1.10, H148 1.10, Al145 2.00"}, "bader_charges_e": {"N103": -1.37, "H104": 0.46, "N109": -1.61, "H111": 0.51, "Al145": 2.32, "C146": -0.54}, "gap_eV": {"r²SCAN+rVV10": 2.15, "HSE06-D3(BJ)": 3.08}, "dipole_e_Å": -0.37}, {"state": "intermediate 1", "is": "a minimum", "energy_eV": -0.99, "lengths_Å": {"H104–C146": 2.3, "Al145–N109": 1.92, "N103–H104": 1.02, "Al145–C146": 2.01, "H111–N103": 1.06, "N109–H111": 1.88}}, {"state": "saddle 2", "is": "a saddle", "energy_eV": -0.45, "lengths_Å": {"H104–C146": 1.4, "Al145–N109": 1.86, "N103–H104": 1.35, "Al145–C146": 2.16, "H111–N103": 1.02, "N109–H111": 2.35}, "angles_deg": {"N103–H104–C146": 168, "Al145–C146–H104": 74, "C146–Al145–N109": 112, "H111–N109–Al145": 86}, "imaginary_wavenumber_per_cm": 1167, "bonded_neighbours_Å": {"N103": "H111 1.02, H105 1.02, H104 1.35, Ga87 1.92", "H104": "N103 1.35, C146 1.40", "N109": "H110 1.02, Al145 1.86, Ga89 1.86", "H111": "N103 1.02", "Al145": "N109 1.86, C150 1.97, C154 2.00, C146 2.16", "C146": "H148 1.10, H147 1.10, H149 1.10, H104 1.40, Al145 2.16"}, "bader_charges_e": {"N103": -1.39, "H104": 0.38, "N109": -1.69, "H111": 0.45, "Al145": 2.33, "C146": -0.63}, "gap_eV": {"r²SCAN+rVV10": 2.21, "HSE06-D3(BJ)": 3.16}, "dipole_e_Å": -0.14}, {"state": "the path's end", "is": "a minimum", "energy_eV": -2.31, "lengths_Å": {"H104–C146": 1.09, "Al145–N109": 1.84, "N103–H104": 3.33, "Al145–C146": 4.29, "H111–N103": 1.02, "N109–H111": 2.86}, "bonded_neighbours_Å": {"N103": "H111 1.02, H105 1.02, Ga87 1.88", "H104": "C146 1.09", "N109": "H110 1.02, Al145 1.84, Ga89 1.85", "H111": "N103 1.02", "Al145": "N109 1.84, N100 2.00, C150 1.98, C154 2.00", "C146": "H147 1.09, H148 1.09, H149 1.09, H104 1.09"}, "bader_charges_e": {"N103": -1.41, "H104": 0.02, "N109": -1.7, "H111": 0.41, "Al145": 2.35, "C146": -0.01}, "gap_eV": {"r²SCAN+rVV10": 2.27, "HSE06-D3(BJ)": 3.22}, "dipole_e_Å": -0.1, "other_bonds_since_the_reactants": "N100–Al145 formed"}, {"state": "the surface after the step", "is": "a minimum", "lengths_Å": {"Al145–N109": 1.84, "H111–N103": 1.02, "N109–H111": 2.85}, "stiff_vibrations_per_cm": [1561, 3347, 3495, 3502], "bonded_neighbours_Å": {"N103": "H111 1.02, H105 1.02, Ga87 1.88", "N109": "H110 1.02, Al145 1.84, Ga89 1.85", "H111": "N103 1.02", "Al145": "N109 1.84, N100 2.00, C150 1.97, C154 2.00"}, "bader_charges_e": {"N103": -1.42, "N109": -1.7, "H111": 0.41, "Al145": 2.35}, "gap_eV": {"r²SCAN+rVV10": 2.28, "HSE06-D3(BJ)": 3.23}, "band_edges_from_the_vacuum_eV": {"r²SCAN+rVV10": {"highest_filled": -5.57, "lowest_empty": -3.29}, "HSE06-D3(BJ)": {"highest_filled": -6.16, "lowest_empty": -2.93}}, "dipole_e_Å": -0.11, "other_bonds_since_the_reactants": "N100–Al145 formed"}, {"state": "the leaving gas", "is": "a molecule of CH₄", "lengths_Å": {"H104–C146": 1.09}, "bonded_neighbours_Å": {"H104": "C146 1.09", "C146": "H149 1.09, H147 1.09, H104 1.09, H148 1.09"}, "bader_charges_e": {"H104": 0.01, "C146": 0.01}, "homo_lumo_gap_eV": {"r²SCAN+rVV10": 9.67, "HSE06-D3(BJ)": 10.15}}]}, "structures": {"about": "Positions in Å of the reacting groups and the atoms that hold them, with the vacuum along +z. The slab is periodic in its plane, so two bonded atoms may be printed a cell apart. The minima and saddles are r²SCAN+rVV10's.", "the path's start": "Ga87 0.50 9.05 17.62; Ga89 3.29 10.60 17.58; N100 6.45 11.35 19.31; N103 0.96 8.40 19.32; H104 1.07 9.15 20.00; H105 0.15 7.87 19.65; N109 3.61 10.11 19.44; H110 4.62 9.97 19.54; H111 3.16 9.20 19.60; Al145 3.11 11.20 21.05; C146 1.13 11.33 21.04; H147 0.59 10.50 21.52; H148 0.71 11.44 20.03; H149 0.83 12.23 21.58; C150 3.95 10.16 22.50; H151 3.79 10.61 23.49; H152 5.04 10.06 22.39; H153 3.55 9.14 22.57; C154 3.88 13.03 20.77; H155 4.94 13.20 20.99; H156 3.68 13.38 19.75; H157 3.32 13.71 21.43", "saddle 1": "Ga87 0.49 9.10 17.54; Ga89 3.29 10.59 17.65; N100 6.52 11.29 19.27; N103 0.99 8.82 19.41; H104 0.47 9.47 20.00; H105 0.73 7.90 19.75; N109 3.32 10.02 19.45; H110 4.19 9.52 19.66; H111 2.13 9.20 19.51; Al145 3.11 11.19 21.00; C146 1.14 11.40 21.27; H147 0.67 10.55 21.79; H148 0.57 11.56 20.34; H149 0.93 12.28 21.89; C150 4.09 10.24 22.44; H151 4.04 10.77 23.40; H152 5.16 10.11 22.22; H153 3.68 9.24 22.62; C154 3.87 13.03 20.67; H155 4.95 13.15 20.77; H156 3.57 13.42 19.69; H157 3.41 13.70 21.41", "saddle 2": "Ga87 0.51 9.09 17.57; Ga89 3.31 10.57 17.65; N100 6.51 11.40 19.31; N103 0.90 8.77 19.43; H104 1.01 9.92 20.13; H105 0.17 8.17 19.84; N109 3.61 9.91 19.37; H110 4.63 9.90 19.49; H111 1.83 8.39 19.58; Al145 2.96 10.66 20.94; C146 0.86 11.14 20.79; H147 -0.21 10.90 20.72; H148 0.98 12.09 20.26; H149 0.99 11.35 21.87; C150 3.13 9.42 22.47; H151 2.80 9.86 23.42; H152 4.17 9.10 22.61; H153 2.54 8.51 22.33; C154 3.64 12.53 21.19; H155 4.64 12.56 21.64; H156 3.70 13.05 20.22; H157 3.00 13.14 21.83", "the path's end": "Ga87 0.51 9.05 17.62; Ga89 3.31 10.55 17.65; N100 6.33 11.77 19.42; N103 0.88 8.34 19.32; H104 1.22 11.45 20.46; H105 -0.02 8.04 19.72; N109 3.87 10.00 19.32; H110 3.25 9.31 19.74; H111 1.26 9.03 19.96; Al145 4.83 11.02 20.52; C146 0.64 11.24 21.36; H147 -0.30 10.75 21.09; H148 0.43 12.18 21.87; H149 1.21 10.59 22.02; C150 5.65 9.95 21.96; H151 5.47 10.37 22.96; H152 6.74 9.86 21.87; H153 5.26 8.92 21.98; C154 4.03 12.79 20.99; H155 4.75 13.48 21.45; H156 3.63 13.29 20.09; H157 3.18 12.73 21.68"}, "run_times": ["search for the step's paths with the learned potential PET-MAD and D3(BJ) (157 atoms): 8,796 s on 16 vCPUs (AMD EPYC).", "first guesses at the step's saddles with the learned potential PET-MAD and D3(BJ) (157 atoms): 647 s on 16 vCPUs (AMD EPYC).", "searches for saddles and their ends with a learned potential, and not DFT, 3 runs (157 atoms): 15 to 321 s each on one shared H100.", "turning groups about their bonds, with no energies: 5 s on 4 vCPUs (AMD EPYC).", "relaxations with a learned potential, and not DFT, 2 runs (152 to 157 atoms): 37 to 72 s each on one shared H100.", "checks of the proposed structures with the learned potential PET-MAD and D3(BJ), 2 runs (157 atoms): 44 to 541 s each on 8 vCPUs (AMD EPYC, Intel Xeon).", "r²SCAN+rVV10 relaxation in VASP, with the learned potential PET-MAD choosing the steps, 11 runs (144 to 157 atoms): 554 to 5,083 s each on 32 vCPUs (AMD EPYC, Intel Xeon).", "r²SCAN+rVV10 single point in VASP, after a rough start in RPBE, 16 runs (144 to 157 atoms): 315 to 671 s each on 32 vCPUs (AMD EPYC, Intel Xeon).", "r²SCAN+rVV10 relaxation of a molecule in VASP, with the learned potential PET-MAD choosing the steps, 3 runs (5 to 13 atoms): 66 to 1,055 s each on 8 vCPUs (AMD EPYC).", "r²SCAN+rVV10 single point of a molecule in VASP, after a rough start in RPBE, 3 runs (5 to 13 atoms): 74 to 161 s each on 8 vCPUs (AMD EPYC, Intel Xeon).", "r²SCAN+rVV10 search for saddles and their ends in VASP, with the learned potential PET-MAD choosing the steps, 3 runs (157 atoms): 3,676 to 41,958 s each on 32 vCPUs (AMD EPYC).", "search for the lowest product with the learned potential PET-MAD and D3(BJ) (157 atoms): 738 s on 16 vCPUs (AMD EPYC).", "relaxations with the learned potential PET-MAD and D3(BJ) (152 atoms): 124 s on 16 vCPUs (AMD EPYC).", "rev-vdW-DF2 single point in VASP, after a rough start in RPBE, 7 runs (144 to 157 atoms): 404 to 540 s each on 16 vCPUs (AMD EPYC, Intel Xeon).", "RPBE single point in VASP, after a rough start in RPBE, 7 runs (144 to 157 atoms): 319 to 439 s each on 16 vCPUs (AMD EPYC, Intel Xeon).", "HSE06-D3(BJ) single point in VASP, after a rough start in RPBE, 7 runs (144 to 157 atoms): 852 to 2,678 s each on 32 vCPUs (AMD EPYC, Intel Xeon).", "rev-vdW-DF2 single point of a molecule in VASP, after a rough start in RPBE, 2 runs (5 to 13 atoms): 45 to 67 s each on 8 vCPUs (AMD EPYC).", "RPBE single point of a molecule in VASP, after a rough start in RPBE, 2 runs (5 to 13 atoms): 27 to 40 s each on 8 vCPUs (AMD EPYC).", "HSE06-D3(BJ) single point of a molecule in VASP, after a rough start in RPBE, 2 runs (5 to 13 atoms): 24 to 89 s each on 8 vCPUs (AMD EPYC).", "r²SCAN+rVV10 force constants by finite differences in VASP, 6 runs (144 to 157 atoms): 7,742 to 16,648 s each on 32 vCPUs (AMD EPYC, Intel Xeon).", "r²SCAN+rVV10 force constants by finite differences in VASP, 2 runs (5 to 13 atoms): 713 to 1,793 s each on 8 vCPUs (AMD EPYC, Intel Xeon)."]}